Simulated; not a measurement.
{"material": "amorphous Hf₀.₅Si₀.₅O₁.₄₅N₀.₃₆ on Si", "family": "amorphous insulators on silicon, germanium and other cubic channels", "design": {"channel": "Si", "host": "Hf", "guest": "Si", "share": 0.5, "nitrogen": 0.2}, "what": "one cell of amorphous Hf₀.₅Si₀.₅O₁.₄₅N₀.₃₆", "formula": "Hf19N14O55Si19", "method": "Quenched from the melt with the learned potential PET-MAD, which also gave the vibrations, and relaxed with its cell in r²SCAN (our DFT code). The gap with vibrations is from one snapshot, so its difference from the gap at rest is noisy. A gap is at Γ. It passes over one filled level for every 20 anions, and up to as many empty ones that are spread over fewer than ten atoms. The optical permittivity is from r²SCAN in VASP.", "check_against_measurements": {"summary": "This method failed its check, against internal photoemission from one group on 12 channels and photoemission from seven groups on silicon. Between channels, a change in the insulator's conduction edge over the channel's valence edge was 0.68 eV off (root mean square), where 0.5 was allowed and predicting no change gives 0.70. A change of insulator was 0.69 eV off for electrons, against 0.64, and 0.87 for holes, against 0.92. Without silica, both were about twice as far off as predicting no change. Against internal photoemission, the conduction edges of insulators other than silica lay 0.5 eV too low on silicon, on average, and 0.5 eV too high on germanium. Barriers for holes were 0.7 eV too high on average, and Al₂O₃'s and HfO₂'s on silicon 0.9 to 2.3 eV too high. Nine of the alloy channels weren't compared, SiGe among them. The channel's gap, which the barrier for electrons subtracts, is unchecked, as are the density, the permittivity and the bonds.", "properties": {}}, "caveats": ["By our own rule, a cell is partly crystallised if its cations' strongest Bragg peak is over half a perfect crystal's. Glassy ones have 0.15 to 0.4 of it, and some lie between.", "The hybrid's gaps of these glasses can miss those of real films by about 2 eV either way. Silica's is 9.9 eV against a measured 8.9 (Afanas'ev and Stesmans, 2000)."], "quench_ps": 13.8, "partly_crystallised": false, "density_g_cm3": 5.396, "optical_permittivity_zz": 3.269, "gap_ev": {"r2scan": 3.875, "hse06": 4.783, "dielectric_dependent_pbe0": 6.006, "dielectric_dependent_pbe0_with_vibrations": 5.751}, "cations": {"Hf": {"anions_around": 5.421, "median_bond_angstrom": 2.072}, "Si": {"anions_around": 4.0, "median_bond_angstrom": 1.649}}, "largest_force_left_ev_angstrom": 0.047, "structure_from_learned_potential": {"lattice_angstrom": [[11.543, 0.0, 0.0], [0.0, 11.543, 0.0], [0.0, 0.0, 11.543]], "sites_fractional": [["O", 0.2947, 0.0627, 0.0194], ["Si", 0.31, 0.1408, 0.6991], ["O", 0.522, 0.6588, 0.8874], ["O", 0.1761, 0.5254, 0.7799], ["Hf", 0.4743, 0.9916, 0.5176], ["Hf", 0.998, 0.2695, 0.0931], ["Hf", 0.5231, 0.0421, 0.8894], ["Hf", 0.7736, 0.1193, 0.7174], ["Hf", 0.0656, 0.169, 0.716], ["Si", 0.3461, 0.6284, 0.5379], ["N", 0.0437, 0.4721, 0.4437], ["O", 0.4045, 0.1224, 0.7987], ["O", 0.7264, 0.5797, 0.9399], ["O", 0.676, 0.4894, 0.7408], ["O", 0.1972, 0.063, 0.6586], ["O", 0.9748, 0.695, 0.367], ["O", 0.0494, 0.6674, 0.9308], ["Si", 0.7714, 0.8634, 0.1055], ["O", 0.1649, 0.263, 0.9896], ["O", 0.679, 0.3933, 0.5374], ["O", 0.3606, 0.5133, 0.1723], ["O", 0.6841, 0.0553, 0.8398], ["O", 0.2632, 0.7322, 0.4948], ["Hf", 0.9878, 0.9503, 0.9091], ["O", 0.6878, 0.9576, 0.1723], ["N", 0.4632, 0.3148, 0.3743], ["O", 0.3876, 0.1548, 0.5813], ["O", 0.2717, 0.711, 0.0129], ["O", 0.8291, 0.541, 0.452], ["N", 0.6419, 0.1907, 0.241], ["O", 0.8558, 0.9266, 0.0128], ["O", 0.0338, 0.9031, 0.2585], ["Si", 0.1244, 0.7236, 0.0303], ["Si", 0.7413, 0.4417, 0.4143], ["Si", 0.7102, 0.3614, 0.6755], ["O", 0.7571, 0.778, 0.5301], ["O", 0.0487, 0.3324, 0.7903], ["N", 0.7932, 0.9927, 0.5911], ["O", 0.9279, 0.0834, 0.7952], ["Si", 0.5922, 0.0624, 0.1767], ["O", 0.3392, 0.9403, 0.416], ["Hf", 0.0247, 0.2859, 0.4204], ["O", 0.9153, 0.3443, 0.9637], ["O", 0.0695, 0.3726, 0.2109], ["N", 0.0269, 0.9055, 0.539], ["O", 0.1855, 0.308, 0.4719], ["O", 0.4476, 0.4021, 0.6575], ["Si", 0.3522, 0.9759, 0.2794], ["Hf", 0.0785, 0.6615, 0.7575], ["N", 0.9785, 0.1876, 0.5611], ["Si", 0.188, 0.45, 0.4628], ["Si", 0.6236, 0.6598, 0.9935], ["Hf", 0.3175, 0.8925, 0.0229], ["N", 0.4698, 0.0665, 0.2705], ["O", 0.1281, 0.8671, 0.007], ["Si", 0.9621, 0.5934, 0.4695], ["Si", 0.6841, 0.8946, 0.5499], ["O", 0.2558, 0.4831, 0.3428], ["Hf", 0.1977, 0.8696, 0.5753], ["O", 0.4407, 0.5885, 0.44], ["O", 0.6789, 0.7798, 0.0366], ["Si", 0.7772, 0.5846, 0.8086], ["Si", 0.5283, 0.1878, 0.3356], ["O", 0.3893, 0.4586, 0.8833], ["N", 0.5766, 0.9069, 0.654], ["O", 0.6056, 0.919, 0.4353], ["Si", 0.9183, 0.3731, 0.8273], ["Hf", 0.4991, 0.2857, 0.5486], ["O", 0.1219, 0.0713, 0.8753], ["O", 0.5715, 0.1427, 0.4664], ["Hf", 0.1713, 0.5119, 0.192], ["O", 0.3584, 0.9208, 0.6387], ["N", 0.0632, 0.0951, 0.0983], ["O", 0.6402, 0.4788, 0.3277], ["Hf", 0.9305, 0.0382, 0.4784], ["Hf", 0.3832, 0.5745, 0.0152], ["Si", 0.9879, 0.7655, 0.2461], ["Hf", 0.4651, 0.482, 0.3146], ["Hf", 0.4544, 0.8174, 0.7357], ["Hf", 0.2161, 0.3906, 0.8651], ["O", 0.3768, 0.8765, 0.1815], ["O", 0.2269, 0.0292, 0.247], ["N", 0.0874, 0.68, 0.167], ["O", 0.8577, 0.7852, 0.1878], ["Hf", 0.8956, 0.8062, 0.6287], ["O", 0.2594, 0.5172, 0.5613], ["N", 0.4403, 0.8879, 0.9006], ["Si", 0.0879, 0.0336, 0.2329], ["N", 0.8263, 0.3049, 0.7373], ["N", 0.9857, 0.6548, 0.6015], ["O", 0.8609, 0.2268, 0.1757], ["O", 0.8175, 0.0938, 0.3584], ["Hf", 0.4913, 0.5297, 0.7542], ["O", 0.628, 0.2448, 0.6782], ["O", 0.0433, 0.1236, 0.3358], ["O", 0.5432, 0.5976, 0.0899], ["O", 0.1941, 0.7802, 0.7216], ["Si", 0.1711, 0.1213, 0.9985], ["O", 0.7818, 0.7056, 0.7502], ["O", 0.8995, 0.513, 0.8057], ["Si", 0.7804, 0.2047, 0.2862], ["O", 0.2104, 0.4869, 0.0224], ["O", 0.8144, 0.3241, 0.3686], ["O", 0.2384, 0.2558, 0.7422], ["O", 0.544, 0.0861, 0.0489], ["O", 0.9737, 0.8365, 0.7876], ["N", 0.4237, 0.6558, 0.6616]]}, "structure_after_r2scan": {"lattice_angstrom": [[11.591, -0.039, -0.131], [-0.039, 11.319, 0.012], [-0.131, 0.012, 11.732]], "sites_fractional": [["O", 0.2914, 0.0657, 0.017], ["Si", 0.3112, 0.1421, 0.6984], ["O", 0.5221, 0.6579, 0.8917], ["O", 0.1726, 0.5226, 0.7825], ["Hf", 0.4725, 0.9861, 0.5134], ["Hf", 0.9958, 0.2726, 0.0942], ["Hf", 0.5259, 0.0497, 0.8908], ["Hf", 0.7672, 0.1129, 0.7119], ["Hf", 0.064, 0.1626, 0.7149], ["Si", 0.3475, 0.6278, 0.5445], ["N", 0.0474, 0.4735, 0.449], ["O", 0.4088, 0.1284, 0.7956], ["O", 0.7279, 0.5768, 0.9394], ["O", 0.6734, 0.4838, 0.7437], ["O", 0.1999, 0.0551, 0.6685], ["O", 0.9813, 0.6968, 0.3684], ["O", 0.047, 0.6578, 0.9373], ["Si", 0.7713, 0.8639, 0.1083], ["O", 0.1582, 0.2645, 0.9905], ["O", 0.6796, 0.3977, 0.5364], ["O", 0.3613, 0.5268, 0.1771], ["O", 0.6817, 0.0473, 0.8336], ["O", 0.2581, 0.7313, 0.51], ["Hf", 0.9793, 0.9491, 0.9086], ["O", 0.6889, 0.9631, 0.1687], ["N", 0.4622, 0.3224, 0.3699], ["O", 0.3826, 0.1534, 0.5798], ["O", 0.2688, 0.7104, 0.0127], ["O", 0.8332, 0.5463, 0.4548], ["N", 0.6434, 0.1992, 0.2431], ["O", 0.8526, 0.9252, 0.014], ["O", 0.0376, 0.9045, 0.263], ["Si", 0.1222, 0.7241, 0.0315], ["Si", 0.7413, 0.449, 0.4171], ["Si", 0.7077, 0.359, 0.6712], ["O", 0.7589, 0.7729, 0.5253], ["O", 0.0453, 0.3258, 0.7911], ["N", 0.7929, 0.9914, 0.5845], ["O", 0.9228, 0.078, 0.7885], ["Si", 0.5956, 0.0719, 0.1717], ["O", 0.3558, 0.9324, 0.3987], ["Hf", 0.0265, 0.2868, 0.4189], ["O", 0.9112, 0.3371, 0.96], ["O", 0.0713, 0.3778, 0.2089], ["N", 0.0244, 0.9085, 0.554], ["O", 0.1895, 0.3064, 0.4609], ["O", 0.4538, 0.3959, 0.6617], ["Si", 0.358, 0.9768, 0.2674], ["Hf", 0.0702, 0.6564, 0.7661], ["N", 0.984, 0.1886, 0.5586], ["Si", 0.1913, 0.4514, 0.4604], ["Si", 0.625, 0.6526, 0.9963], ["Hf", 0.3171, 0.8929, 0.0119], ["N", 0.4695, 0.0752, 0.2528], ["O", 0.1231, 0.8678, 0.0029], ["Si", 0.9667, 0.5961, 0.4717], ["Si", 0.6846, 0.8909, 0.5402], ["O", 0.2553, 0.4932, 0.344], ["Hf", 0.1905, 0.8634, 0.5981], ["O", 0.4411, 0.5964, 0.4462], ["O", 0.6784, 0.7743, 0.0447], ["Si", 0.7748, 0.5805, 0.8099], ["Si", 0.5257, 0.1935, 0.3287], ["O", 0.3869, 0.4535, 0.8848], ["N", 0.5806, 0.9002, 0.6434], ["O", 0.6044, 0.9189, 0.4293], ["Si", 0.9162, 0.3665, 0.8259], ["Hf", 0.4932, 0.286, 0.5428], ["O", 0.1136, 0.0703, 0.8795], ["O", 0.5609, 0.1423, 0.4591], ["Hf", 0.1761, 0.516, 0.1913], ["O", 0.3608, 0.9147, 0.6354], ["N", 0.0625, 0.0967, 0.1022], ["O", 0.64, 0.4906, 0.3321], ["Hf", 0.9318, 0.0375, 0.478], ["Hf", 0.3822, 0.5718, 0.0163], ["Si", 0.9908, 0.7659, 0.2476], ["Hf", 0.4661, 0.4948, 0.3174], ["Hf", 0.4631, 0.8182, 0.7349], ["Hf", 0.2153, 0.3865, 0.867], ["O", 0.3768, 0.878, 0.1681], ["O", 0.2307, 0.0323, 0.2457], ["N", 0.0886, 0.6831, 0.1675], ["O", 0.8593, 0.7872, 0.1917], ["Hf", 0.8915, 0.8049, 0.6318], ["O", 0.2675, 0.5084, 0.5624], ["N", 0.4439, 0.8927, 0.8979], ["Si", 0.0919, 0.036, 0.235], ["N", 0.823, 0.3002, 0.734], ["N", 0.9881, 0.657, 0.604], ["O", 0.8623, 0.2341, 0.1801], ["O", 0.8203, 0.0989, 0.3582], ["Hf", 0.4903, 0.5238, 0.7614], ["O", 0.6263, 0.2389, 0.6673], ["O", 0.047, 0.1237, 0.3365], ["O", 0.5472, 0.583, 0.0875], ["O", 0.1896, 0.7786, 0.7424], ["Si", 0.1654, 0.1209, 0.001], ["O", 0.7767, 0.7025, 0.7487], ["O", 0.8985, 0.5107, 0.8064], ["Si", 0.7817, 0.2121, 0.2876], ["O", 0.2173, 0.4832, 0.0246], ["O", 0.8136, 0.3317, 0.3701], ["O", 0.2359, 0.2556, 0.7402], ["O", 0.5562, 0.1041, 0.0434], ["O", 0.967, 0.8284, 0.7937], ["N", 0.4241, 0.6527, 0.6689]]}, "run_times": ["r²SCAN and HSE06 on the channel's crystal in our DFT code (8 atoms): 26 s on 16 vCPUs (Intel Xeon).", "melt, quench and vibrations of the glass with PET-MAD, 6 runs (107 atoms): 2,197 to 2,683 s each on 4 vCPUs (AMD EPYC).", "r²SCAN relaxation of the glass in our DFT code, 6 runs (107 atoms): 166 to 1,080 s each on 16 vCPUs (AMD EPYC, Intel Xeon).", "levels of the glass in our DFT code, once with HSE06 and twice with dielectric-dependent PBE0, 6 runs (107 atoms): 377 to 903 s each on 16 vCPUs (AMD EPYC, Intel Xeon).", "melt and quench of the insulator on the channel with PET-MAD, 10 runs (221 atoms): 871 to 4,599 s each on 16 vCPUs (AMD EPYC).", "r²SCAN relaxation of the stack in our DFT code, 10 runs (221 atoms): 162 to 414 s each on 16 vCPUs (AMD EPYC, Intel Xeon)."]}